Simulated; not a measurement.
{"series": "Ions by the loss of F from TaFₙ(NH2), in the gas", "what_changes": "the number of F ligands, n", "about": "These values are gathered from the members' own records, and the series may have further members that aren't given here. A pair of members is compared in the methods that have both. The methods disagree on it if two put it in opposite orders, each by more than any stated margin, and it's otherwise too close to tell if one is within that margin. Signs are counted likewise. A percentage is null where the mean size is within the margin. Agreement between methods doesn't show that they're right.", "quantities": [{"quantity": "the threshold at 0 K of dissociative attachment, with the electron on what is lost, in eV", "methods_and_checks": ["A threshold is the least energy that an electron has to bring for the parts at rest, with no barrier or resonance calculated, and a negative one means that the step gives out energy. Single points in PySCF, in a triple-zeta basis with diffuse functions (quadruple zeta for CCSD(T)), on ωB97X-D3(BJ) structures, with a shared spin–orbit shift and, unless the value is vertical, zero-point energy. A member may never have been made. Each ion has the lowest form that any start reached. Other isomers weren't searched for, and may lie lower. Thresholds of attachment aren't checked against measurements."], "members": [{"member": "e⁻ + TaF(NH2) → Ta(NH2) + F⁻", "note": "The methods disagree on the spin of TaF(NH2): the quartet is lower in PBE0-D3(BJ), by up to 0.08 eV. The relaxed TaF(NH2) is taken as the doublet in every method. In the reference determinant of B2GP-PLYP-D3(BJ), TaF(NH2) is a mixture of spins (⟨S²⟩ is 1.31, against 0.75 for a pure doublet), which makes B2GP-PLYP-D3(BJ) less sure. Its own record has more doubts.", "ωB97M-V": 3.21, "PBE0-D3(BJ)": 3.22, "r²SCAN-D4": 3.36, "B2GP-PLYP-D3(BJ)": 3.18, "CCSD(T)": 3.18}, {"member": "e⁻ + TaF2(NH2) → TaF(NH2) + F⁻", "note": "The methods disagree on the spin of TaF(NH2): the quartet is lower in PBE0-D3(BJ), by up to 0.08 eV. The relaxed TaF(NH2) is taken as the doublet in every method. In the reference determinant of B2GP-PLYP-D3(BJ), TaF(NH2) is a mixture of spins (⟨S²⟩ is 1.31, against 0.75 for a pure doublet), which makes B2GP-PLYP-D3(BJ) less sure.", "ωB97M-V": 3.19, "PBE0-D3(BJ)": 3.2, "r²SCAN-D4": 3.22, "B2GP-PLYP-D3(BJ)": 3.26, "CCSD(T)": 3.22}, {"member": "e⁻ + TaF3(NH2) → TaF2(NH2) + F⁻", "ωB97M-V": 2.39, "PBE0-D3(BJ)": 2.57, "r²SCAN-D4": 2.74, "B2GP-PLYP-D3(BJ)": 2.4, "CCSD(T)": 2.33}, {"member": "e⁻ + TaF4(NH2) → TaF3(NH2) + F⁻", "ωB97M-V": 2.89, "PBE0-D3(BJ)": 2.88, "r²SCAN-D4": 3.04, "B2GP-PLYP-D3(BJ)": 2.93, "CCSD(T)": 2.95}], "agreement": {"margin": 0.05, "all methods": {"on_each_member's_sign": {"agree": 4, "disagree": 0}, "on_each_pair's_order": {"agree": 5, "disagree": 1}}, "PBE0-D3(BJ) against ωB97M-V": {"on_each_member's_sign": {"agree": 4, "disagree": 0}, "on_each_pair's_order": {"agree": 5, "disagree": 0, "too_close_to_tell": 1}, "mean_difference": 0.0475, "mean_absolute_difference_as_percent_of_the_mean_size": 1.8, "mean_absolute_difference_in_changes_between_members_as_percent_of_their_mean_size": 20.7}, "r²SCAN-D4 against ωB97M-V": {"on_each_member's_sign": {"agree": 4, "disagree": 0}, "on_each_pair's_order": {"agree": 5, "disagree": 0, "too_close_to_tell": 1}, "mean_difference": 0.17, "mean_absolute_difference_as_percent_of_the_mean_size": 5.8, "mean_absolute_difference_in_changes_between_members_as_percent_of_their_mean_size": 34.8}, "B2GP-PLYP-D3(BJ) against ωB97M-V": {"on_each_member's_sign": {"agree": 4, "disagree": 0}, "on_each_pair's_order": {"agree": 5, "disagree": 0, "too_close_to_tell": 1}, "mean_difference": 0.0225, "mean_absolute_difference_as_percent_of_the_mean_size": 1.3, "mean_absolute_difference_in_changes_between_members_as_percent_of_their_mean_size": 12.0}, "CCSD(T) against ωB97M-V": {"on_each_member's_sign": {"agree": 4, "disagree": 0}, "on_each_pair's_order": {"agree": 5, "disagree": 0, "too_close_to_tell": 1}, "mean_difference": 0.0, "mean_absolute_difference_as_percent_of_the_mean_size": 1.5, "mean_absolute_difference_in_changes_between_members_as_percent_of_their_mean_size": 15.2}}}, {"quantity": "the threshold at 0 K of dissociative ionisation, in eV", "methods_and_checks": ["A threshold is the least energy that an electron has to bring for the parts at rest, with no barrier or resonance calculated, and a negative one means that the step gives out energy. Single points in PySCF, in a triple-zeta basis with diffuse functions (quadruple zeta for CCSD(T)), on ωB97X-D3(BJ) structures, with a shared spin–orbit shift and, unless the value is vertical, zero-point energy. A member may never have been made. Each ion has the lowest form that any start reached. Other isomers weren't searched for, and may lie lower. The check that follows covers only the members that are marked as within it. On 16 measured thresholds of dissociative ionisation (of halomethanes, three hydrides and three carbonyls), ωB97M-V is off by a mean of 0.25 eV (2.1%), which passes the limit of 3% that was set beforehand, as do its trends."], "members": [{"member": "e⁻ + TaF(NH2) → Ta(NH2)⁺ + F + 2 e⁻", "note": "The methods disagree on the spin of TaF(NH2): the quartet is lower in PBE0-D3(BJ), by up to 0.08 eV. The relaxed TaF(NH2) is taken as the doublet in every method. In the reference determinant of B2GP-PLYP-D3(BJ), TaF(NH2) is a mixture of spins (⟨S²⟩ is 1.31, against 0.75 for a pure doublet), which makes B2GP-PLYP-D3(BJ) less sure. Its own record has more doubts.", "ωB97M-V": 13.55, "PBE0-D3(BJ)": 13.2, "r²SCAN-D4": 13.43, "B2GP-PLYP-D3(BJ)": 13.42, "CCSD(T)": 13.52}, {"member": "e⁻ + TaF2(NH2) → TaF(NH2)⁺ + F + 2 e⁻", "note": "The singlet of TaF(NH2)⁺ lies too close to its triplet to be sure of its spin.", "ωB97M-V": 13.85, "PBE0-D3(BJ)": 13.54, "r²SCAN-D4": 13.63, "B2GP-PLYP-D3(BJ)": 13.79, "CCSD(T)": 13.89}, {"member": "e⁻ + TaF3(NH2) → TaF2(NH2)⁺ + F + 2 e⁻", "ωB97M-V": 12.93, "PBE0-D3(BJ)": 12.8, "r²SCAN-D4": 12.92, "B2GP-PLYP-D3(BJ)": 12.86, "CCSD(T)": 12.87}, {"member": "e⁻ + TaF4(NH2) → TaF3(NH2)⁺ + F + 2 e⁻", "ωB97M-V": 13.02, "PBE0-D3(BJ)": 12.85, "r²SCAN-D4": 13.01, "B2GP-PLYP-D3(BJ)": 13.01, "CCSD(T)": 13.06}], "agreement": {"margin": 0.05, "all methods": {"on_each_member's_sign": {"agree": 4, "disagree": 0}, "on_each_pair's_order": {"agree": 5, "disagree": 0, "too_close_to_tell": 1}}, "PBE0-D3(BJ) against ωB97M-V": {"on_each_member's_sign": {"agree": 4, "disagree": 0}, "on_each_pair's_order": {"agree": 5, "disagree": 0, "too_close_to_tell": 1}, "mean_difference": -0.24, "mean_absolute_difference_as_percent_of_the_mean_size": 1.8, "mean_absolute_difference_in_changes_between_members_as_percent_of_their_mean_size": 24.3}, "r²SCAN-D4 against ωB97M-V": {"on_each_member's_sign": {"agree": 4, "disagree": 0}, "on_each_pair's_order": {"agree": 6, "disagree": 0}, "mean_difference": -0.09, "mean_absolute_difference_as_percent_of_the_mean_size": 0.7, "mean_absolute_difference_in_changes_between_members_as_percent_of_their_mean_size": 22.5}, "B2GP-PLYP-D3(BJ) against ωB97M-V": {"on_each_member's_sign": {"agree": 4, "disagree": 0}, "on_each_pair's_order": {"agree": 6, "disagree": 0}, "mean_difference": -0.0675, "mean_absolute_difference_as_percent_of_the_mean_size": 0.5, "mean_absolute_difference_in_changes_between_members_as_percent_of_their_mean_size": 11.2}, "CCSD(T) against ωB97M-V": {"on_each_member's_sign": {"agree": 4, "disagree": 0}, "on_each_pair's_order": {"agree": 6, "disagree": 0}, "mean_difference": -0.0025, "mean_absolute_difference_as_percent_of_the_mean_size": 0.3, "mean_absolute_difference_in_changes_between_members_as_percent_of_their_mean_size": 11.2}}}, {"quantity": "the threshold at 0 K of dissociative attachment, with the electron on what remains, in eV", "methods_and_checks": ["A threshold is the least energy that an electron has to bring for the parts at rest, with no barrier or resonance calculated, and a negative one means that the step gives out energy. Single points in PySCF, in a triple-zeta basis with diffuse functions (quadruple zeta for CCSD(T)), on ωB97X-D3(BJ) structures, with a shared spin–orbit shift and, unless the value is vertical, zero-point energy. A member may never have been made. Each ion has the lowest form that any start reached. Other isomers weren't searched for, and may lie lower. Thresholds of attachment aren't checked against measurements."], "members": [{"member": "e⁻ + TaF(NH2) → Ta(NH2)⁻ + F", "note": "The methods disagree on the spin of TaF(NH2): the quartet is lower in PBE0-D3(BJ), by up to 0.08 eV. The relaxed TaF(NH2) is taken as the doublet in every method. In the reference determinant of B2GP-PLYP-D3(BJ), TaF(NH2) is a mixture of spins (⟨S²⟩ is 1.31, against 0.75 for a pure doublet), which makes B2GP-PLYP-D3(BJ) less sure.", "ωB97M-V": 6.38, "PBE0-D3(BJ)": 6.15, "r²SCAN-D4": 6.43, "B2GP-PLYP-D3(BJ)": 6.41, "CCSD(T)": 6.23}, {"member": "e⁻ + TaF2(NH2) → TaF(NH2)⁻ + F", "note": "The methods disagree on the spin of TaF(NH2)⁻: the singlet is lower in r²SCAN-D4, by up to 0.06 eV. The relaxed TaF(NH2)⁻ is taken as the triplet in every method.", "ωB97M-V": 5.82, "PBE0-D3(BJ)": 5.74, "r²SCAN-D4": 6.01, "B2GP-PLYP-D3(BJ)": 5.88, "CCSD(T)": 5.76}, {"member": "e⁻ + TaF3(NH2) → TaF2(NH2)⁻ + F", "ωB97M-V": 5.21, "PBE0-D3(BJ)": 5.18, "r²SCAN-D4": 5.42, "B2GP-PLYP-D3(BJ)": 5.16, "CCSD(T)": 5.02}, {"member": "e⁻ + TaF4(NH2) → TaF3(NH2)⁻ + F", "ωB97M-V": 4.75, "PBE0-D3(BJ)": 4.86, "r²SCAN-D4": 5.13, "B2GP-PLYP-D3(BJ)": 4.82, "CCSD(T)": 4.68}], "agreement": {"margin": 0.05, "all methods": {"on_each_member's_sign": {"agree": 4, "disagree": 0}, "on_each_pair's_order": {"agree": 6, "disagree": 0}}, "PBE0-D3(BJ) against ωB97M-V": {"on_each_member's_sign": {"agree": 4, "disagree": 0}, "on_each_pair's_order": {"agree": 6, "disagree": 0}, "mean_difference": -0.0575, "mean_absolute_difference_as_percent_of_the_mean_size": 2.0, "mean_absolute_difference_in_changes_between_members_as_percent_of_their_mean_size": 19.5}, "r²SCAN-D4 against ωB97M-V": {"on_each_member's_sign": {"agree": 4, "disagree": 0}, "on_each_pair's_order": {"agree": 6, "disagree": 0}, "mean_difference": 0.207, "mean_absolute_difference_as_percent_of_the_mean_size": 3.7, "mean_absolute_difference_in_changes_between_members_as_percent_of_their_mean_size": 18.4}, "B2GP-PLYP-D3(BJ) against ωB97M-V": {"on_each_member's_sign": {"agree": 4, "disagree": 0}, "on_each_pair's_order": {"agree": 6, "disagree": 0}, "mean_difference": 0.0275, "mean_absolute_difference_as_percent_of_the_mean_size": 0.9, "mean_absolute_difference_in_changes_between_members_as_percent_of_their_mean_size": 7.1}, "CCSD(T) against ωB97M-V": {"on_each_member's_sign": {"agree": 4, "disagree": 0}, "on_each_pair's_order": {"agree": 6, "disagree": 0}, "mean_difference": -0.118, "mean_absolute_difference_as_percent_of_the_mean_size": 2.1, "mean_absolute_difference_in_changes_between_members_as_percent_of_their_mean_size": 8.5}}}]}